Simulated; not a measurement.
{"capacitor": "A film of wurtzite Al₀.₆₇Sc₀.₃₃N (0001), 8 cation planes thick, at the polar bulk's lattice, on Mo(110) and under W(110)", "model": "It's a periodic stack at 0 K, which starts as one domain with abrupt, coherent interfaces, though the search may move their outermost anions. The two electrodes' slabs touch across the cell's boundary, which shorts the capacitor. The cell's area is 82.9 Å², each plane has 9 of the film's cations, and the electrodes are strained onto it. The alloy is one ordered arrangement, with the same composition in every layer, and its rarer cations in zigzag chains of neighbours across the film, so its gap can differ from a random alloy's. Unless a change is named, the film starts stoichiometric, in whole bilayers. Polarisation is counted from the flat, layered form's, so it points to the metal-polar face.", "method": "Plane-wave PAW DFT in VASP 6.6.1 at 520 eV, with 3 irreducible k-points, Gaussian smearing of 0.15 eV and no spin. For each face the learned potential PET-MAD proposed structures, from a basin-hopping search of the registry and the outermost atoms' places, at one orientation of the electrode. Where it found several low ones, they were ranked by three DFT steps each, in a film of 6 cation planes whose middle was held as in the bulk. PET-MAD alone chose the two electrodes' registry on each other. The whole stack's atoms and its third cell vector were then relaxed in r²SCAN+rVV10, with PET-MAD proposing the steps. Every other method is a single point on that structure. A barrier is the distance from the Fermi level to the film's band edge, extrapolated to its outermost cations along the straight line of the electrostatic potential at its middle's atoms, whose slope is the field. In a polar (001) fluorite that line is fitted with a tail from each face, which falls to 31% a plane, so its field is the one that the middle would have without the faces' distortions. r²SCAN+rVV10's edges are those of a crystal that repeats the film's middle, on a Γ-centred mesh and without spin–orbit coupling. Each other method's edges are those, moved by its difference from r²SCAN+rVV10 in the bulk. r²SCAN+rVV10, PBEsol, LDA and RPBE, whose gaps are too small, are each self-consistent in the whole stack, as is TASK, whose gap is wider. The values with HSE06's edges keep r²SCAN+rVV10's potential and Fermi level in the stack. The polarisation is the Berry phase of the crystal that repeats the middle, and the displacement field adds the electrons' response to the film's field, by PBEsol's optical permittivity. A layer's offset is null where it lacks a fifth or more of the bulk's anions. A contact is a pair within 1.2 times the sum of its covalent radii, and isn't a bond where anions lie between two metals.", "known_errors": "These ideal interfaces miss our marks against measured ones, which are rough, oxidised and full of defects. Our 52 barriers with HSE06's edges are a mean of 0.6 eV (28%) off, counting three that we couldn't calculate as wholly wrong, and their changes between electrodes 0.47 eV (94%), with 71% of signs right. In GaN the Fermi level always came out too near the valence band, by up to 1.2 eV. In our own tests, HSE06 in the whole stack differed from its edges alone by a mean of 0.15 eV, and by up to 0.7 (25%). An electrode twice as thick moved two stacks' barriers by up to 0.07 eV (3%), and Quantum ESPRESSO matched VASP's PBEsol barriers to a mean of 0.01 eV (under 1%). The barriers' changes on switching also miss our mark. Eight are a mean of 0.7 eV (130%) from measured ones, which is worse than guessing no change. SrRuO₃'s screening length on BaTiO₃ is 2.1 and 3.4 times two measured ones. An electrode twice as thick moved two stacks' changes by 0.05 eV (14 and 10%). The four built-in voltages that we checked against measurements were a mean of 1.3 V (about 190%) off, and two had the wrong sign. These energies have no measured values to be checked against. Faces of nearly the same energy can have very different barriers, and the search can miss a lower one. Between HfO₂, Hf₀.₅Zr₀.₅O₂ and ZrO₂ on one electrode, beyond the usual shift between those films, 30% of the barriers differed by over 0.25 eV (14% of their mean), and the worst by 2.5 eV, which can reverse the change on switching. So such a difference may come from the face that was found, and not from the film or electrode.", "numerical_checks": {"polarised_upwards": "The relaxation took 9 DFT points, and left a largest force of 0.029 eV/Å. A single point with spin ended with no moment over 0.05 µB. A finer k-mesh moves PBEsol's barriers by up to 0.011 eV (0.4% of its gap), and the voltage across the film from 0.385 to 0.372 V (by 3%).", "polarised_downwards": "The relaxation took 6 DFT points, and left a largest force of 0.034 eV/Å. A single point with spin ended with no moment over 0.05 µB. A finer k-mesh moves PBEsol's barriers by up to 0.003 eV (0.1% of its gap), and the voltage across the film from -0.417 to -0.419 V (by 0%)."}, "the_film's_bulk": {"lattice": "stress-free", "atoms_in_its_cell": 12, "that_cell's_r²SCAN+rVV10_edges_A": [5.636, 5.657, 4.96], "angles_deg": [90.0, 90.0, 119.9], "gaps_eV": {"r²SCAN+rVV10": 3.28, "PBEsol": 2.8, "LDA": 2.75, "RPBE": 2.94, "TASK": 3.93, "HSE06": 4.2}, "the_polar_phase's_r²SCAN+rVV10_polarisation_across_the_film_uC_per_cm2": 106.3, "its_PBEsol_optical_permittivity": 5.7}, "the_bottom_electrode": {"crystal": "bcc Mo", "face": "Mo(110)", "r²SCAN+rVV10_bulk_a_b_c_A": [3.14, 3.14, 3.14], "principal_strains_to_fit_the_film_percent": [3.6, -4.3], "atomic_planes": 5, "atoms_in_its_first_plane": {"Mo": 12}}, "the_top_electrode": {"crystal": "bcc W", "face": "W(110)", "r²SCAN+rVV10_bulk_a_b_c_A": [3.153, 3.153, 3.153], "principal_strains_to_fit_the_film_percent": [3.2, -4.7], "atomic_planes": 5, "atoms_in_its_first_plane": {"W": 12}}, "on_switching": {"about": "Each polarity has its own lowest interfaces, so these include any change in their bonding or registry, which a real electrode may not follow. The effective screening length is ε₀ times the barrier's change over the displacement field's, and is negative where that bonding outweighs the imperfect screening.", "the_bottom_electrode": {"electron_barrier_with_the_polarisation_pointing_away_less_towards_it_eV": {"r²SCAN+rVV10": -0.32, "PBEsol": -0.3, "LDA": -0.28, "RPBE": -0.31, "TASK": -0.34, "the_methods_agree_in_sign": "yes", "PBEsol_on_a_finer_k-mesh": -0.3}, "r²SCAN+rVV10_effective_screening_length_A": -0.013}, "the_top_electrode": {"electron_barrier_with_the_polarisation_pointing_away_less_towards_it_eV": {"r²SCAN+rVV10": -0.55, "PBEsol": -0.5, "LDA": -0.48, "RPBE": -0.52, "TASK": -0.59, "the_methods_agree_in_sign": "yes", "PBEsol_on_a_finer_k-mesh": -0.49}, "r²SCAN+rVV10_effective_screening_length_A": -0.022}, "built-in_voltage_as_the_top's_electron_barrier_less_the_bottom's_interpolated_to_no_displacement_field_V": {"r²SCAN+rVV10": -0.02, "PBEsol": -0.02, "LDA": -0.02, "RPBE": -0.02, "TASK": -0.01, "the_methods_agree_in_sign": "too close to tell"}, "mean_of_the_two_electron_barriers_upwards_less_downwards_eV": {"r²SCAN+rVV10": 0.11, "PBEsol": 0.1, "LDA": 0.1, "RPBE": 0.11, "TASK": 0.12, "the_methods_agree_in_sign": "yes"}, "energy_polarised_upwards_less_downwards_J_per_m2": {"the_methods_agree_in_sign": "yes", "PBEsol_on_a_finer_k-mesh": -0.14}}, "polarised_upwards": {"outcome": "It stays polar, with 103% of the bulk's polarisation across its middle.", "between_the_outermost_cation_planes_A": 17.44, "barriers_at_the_bottom_and_top_eV": {"HSE06's edges on r²SCAN+rVV10's line-up": {"for_electrons": [1.43, 1.85], "for_holes": [2.84, 2.42]}, "r²SCAN+rVV10": {"for_electrons": [1.1, 1.51], "for_holes": [2.26, 1.85]}, "PBEsol": {"for_electrons": [0.86, 1.24], "for_holes": [2.01, 1.63]}, "LDA": {"for_electrons": [0.82, 1.18], "for_holes": [2.0, 1.64]}, "RPBE": {"for_electrons": [0.95, 1.35], "for_holes": [2.06, 1.67]}, "TASK": {"for_electrons": [1.43, 1.88], "for_holes": [2.57, 2.12]}, "PBEsol_on_a_finer_k-mesh": {"for_electrons": [0.86, 1.23], "for_holes": [2.01, 1.64]}}, "upward_field_in_the_film_MV_per_cm": {"r²SCAN+rVV10": 2.4, "PBEsol": 2.2, "LDA": 2.1, "RPBE": 2.3, "TASK": 2.6}, "r²SCAN+rVV10_in_the_middle": {"upward_polarisation_of_its_structure_at_no_field_uC_per_cm2": 109.4, "upward_displacement_field_uC_per_cm2": 110.6, "strain_across_the_film_percent": 0.4}, "r²SCAN+rVV10_cation_planes_from_the_bottom": {"height_A": [0.0, 2.48, 4.96, 7.45, 9.94, 12.44, 14.92, 17.44], "cations'_offset_above_their_layer's_anions_A": [0.54, 0.51, 0.52, 0.52, 0.52, 0.52, 0.52, 0.55], "that_offset_in_the_bulk_A": [0.5, 0.5, 0.5, 0.5, 0.5, 0.5, 0.5, 0.5], "states_at_the_Fermi_level_per_eV_and_cation": [0.042, 0.0044, 0.00055, 9.2e-05, 0.00023, 0.0011, 0.0093, 0.041], "cations'_mean_Bader_charge_e": [2.18, 2.23, 2.23, 2.22, 2.22, 2.22, 2.22, 2.08]}, "r²SCAN+rVV10_interfaces": {"bottom": {"outermost_cations_to_the_electrode's_first_plane_A": 2.55, "that_plane's_buckling_A": 0.29, "outermost_non-metals'_heights_beyond_those_cations_A": {"N": [0.19, 0.21, 0.32, 0.44, 0.64, 0.68, 0.69, 0.84, 0.86]}, "contacts_from_the_film_to_the_electrode": [{"pair": "N–Mo", "per_nm2": 19.3, "shortest_and_mean_A": [2.06, 2.32]}, {"pair": "Al–Mo", "per_nm2": 13.3, "shortest_and_mean_A": [2.66, 2.92]}, {"pair": "Sc–Mo", "per_nm2": 15.7, "shortest_and_mean_A": [2.74, 3.28]}], "Bader_charge_of_the_electrode's_nearer_half_e_per_nm2": 3.31, "outermost_non-metals'_mean_Bader_charges_e": {"N": -2.01}, "search": "PET-MAD relaxed 192 structures, and DFT tried 4. In J/m² over the chosen one they had 0.00, 0.31, 0.23, 0.30 in r²SCAN+rVV10, roughly, and 0.00, 0.25, 0.29, 0.30 on PET-MAD."}, "top": {"outermost_cations_to_the_electrode's_first_plane_A": 2.62, "that_plane's_buckling_A": 0.31, "outermost_non-metals'_heights_beyond_those_cations_A": {"N": [-0.65, -0.61, -0.6, -0.58, -0.57, -0.56, -0.54, -0.5, -0.35]}, "contacts_from_the_film_to_the_electrode": [{"pair": "Al–W", "per_nm2": 19.3, "shortest_and_mean_A": [2.77, 3.03]}, {"pair": "Sc–W", "per_nm2": 18.1, "shortest_and_mean_A": [2.78, 3.53]}], "Bader_charge_of_the_electrode's_nearer_half_e_per_nm2": -3.81, "outermost_non-metals'_mean_Bader_charges_e": {"N": -2.21}, "search": "PET-MAD relaxed 192 structures, and DFT tried 4. In J/m² over the chosen one they had 0.01, 0.00, 0.28, 0.30 in r²SCAN+rVV10, roughly, and -0.11, 0.00, 0.14, 0.14 on PET-MAD."}}, "r²SCAN+rVV10_structure": {"formula": "Sc24N72Al48W60Mo60", "cell_A": [[5.636, 0.0, 0.0], [-2.818, 14.715, 0.0], [0.104, -4.066, 42.678]], "only_these_atoms_are_printed": "those from 0.7 Å inside the outermost cations' planes to 3.7 Å outside", "atoms_x_y_z_A": "Mo -0.55 10.33 -2.71; Mo 4.45 0.41 -2.66; Mo 1.85 7.61 -2.63; Mo 3.88 5.17 -2.59; Mo 0.73 12.56 -2.58; Mo 0.06 2.67 -2.54; Mo 1.70 0.13 -2.52; Mo 0.80 5.28 -2.51; Mo -1.09 7.85 -2.50; Mo 2.73 2.80 -2.49; Mo -2.29 12.56 -2.45; Mo 2.28 9.91 -2.42; N -0.91 11.64 -0.86; N 4.41 1.86 -0.84; N 1.89 12.93 -0.69; N 1.54 3.01 -0.68; N 1.71 6.65 -0.64; N -1.02 7.99 -0.44; N -0.92 4.93 -0.32; N 2.13 9.83 -0.21; N -0.83 14.68 -0.19; Sc 0.02 9.77 -0.09; Sc 5.56 0.07 -0.08; Sc 2.63 4.85 -0.04; Al 0.07 13.06 0.00; Al 2.70 1.65 0.01; Al 2.93 11.49 0.03; Al -0.17 3.25 0.04; Al 2.83 8.09 0.04; Al -0.04 6.54 0.08; N 0.09 6.65 16.79; N 0.12 12.87 16.83; N 2.91 7.97 16.84; N 0.07 3.09 16.86; N 2.67 4.86 16.87; N 2.98 11.60 16.88; N 2.86 1.76 16.90; N 2.61 14.70 16.94; N -0.12 9.76 17.09; Sc -0.90 4.90 17.34; Sc -0.92 14.64 17.41; Sc 1.99 9.78 17.41; Al 1.88 6.48 17.42; Al 4.65 1.63 17.45; Al 1.89 13.03 17.46; Al 1.85 3.27 17.47; Al -0.94 8.08 17.48; Al -0.87 11.44 17.52; W -0.10 9.71 19.89; W 1.88 14.63 19.94; W 2.82 2.30 20.02; W 0.00 2.41 20.04; W -2.00 12.19 20.04; W 0.83 12.23 20.04; W 0.90 4.88 20.09; W 3.67 4.84 20.10; W 1.82 7.30 20.11; W -0.99 7.25 20.12; W 2.74 9.72 20.19; W -0.96 14.59 20.20"}}, "polarised_downwards": {"outcome": "It stays polar, with 103% of the bulk's polarisation across its middle.", "between_the_outermost_cation_planes_A": 17.44, "barriers_at_the_bottom_and_top_eV": {"HSE06's edges on r²SCAN+rVV10's line-up": {"for_electrons": [1.76, 1.3], "for_holes": [2.49, 2.95]}, "r²SCAN+rVV10": {"for_electrons": [1.42, 0.96], "for_holes": [1.92, 2.37]}, "PBEsol": {"for_electrons": [1.15, 0.74], "for_holes": [1.69, 2.11]}, "LDA": {"for_electrons": [1.1, 0.7], "for_holes": [1.7, 2.1]}, "RPBE": {"for_electrons": [1.26, 0.83], "for_holes": [1.73, 2.17]}, "TASK": {"for_electrons": [1.77, 1.29], "for_holes": [2.21, 2.68]}, "PBEsol_on_a_finer_k-mesh": {"for_electrons": [1.16, 0.74], "for_holes": [1.69, 2.11]}}, "upward_field_in_the_film_MV_per_cm": {"r²SCAN+rVV10": -2.6, "PBEsol": -2.4, "LDA": -2.3, "RPBE": -2.5, "TASK": -2.7}, "r²SCAN+rVV10_in_the_middle": {"upward_polarisation_of_its_structure_at_no_field_uC_per_cm2": -109.0, "upward_displacement_field_uC_per_cm2": -110.3, "strain_across_the_film_percent": 0.3}, "r²SCAN+rVV10_cation_planes_from_the_bottom": {"height_A": [0.0, 2.51, 5.0, 7.48, 9.97, 12.46, 14.95, 17.44], "cations'_offset_above_their_layer's_anions_A": [-0.55, -0.51, -0.52, -0.52, -0.52, -0.52, -0.52, -0.54], "that_offset_in_the_bulk_A": [-0.5, -0.5, -0.5, -0.5, -0.5, -0.5, -0.5, -0.5], "states_at_the_Fermi_level_per_eV_and_cation": [0.053, 0.012, 0.0014, 0.00027, 0.00012, 0.00066, 0.005, 0.051], "cations'_mean_Bader_charge_e": [2.03, 2.22, 2.22, 2.23, 2.23, 2.23, 2.22, 2.18]}, "r²SCAN+rVV10_interfaces": {"bottom": {"outermost_cations_to_the_electrode's_first_plane_A": 2.58, "that_plane's_buckling_A": 0.38, "outermost_non-metals'_heights_beyond_those_cations_A": {"N": [-0.65, -0.6, -0.6, -0.6, -0.58, -0.57, -0.54, -0.42, -0.34]}, "contacts_from_the_film_to_the_electrode": [{"pair": "Al–Mo", "per_nm2": 19.3, "shortest_and_mean_A": [2.74, 2.99]}, {"pair": "Sc–Mo", "per_nm2": 15.7, "shortest_and_mean_A": [2.76, 3.43]}], "Bader_charge_of_the_electrode's_nearer_half_e_per_nm2": -3.28, "outermost_non-metals'_mean_Bader_charges_e": {"N": -2.21}, "search": "PET-MAD relaxed 192 structures, and DFT tried 4. In J/m² over the chosen one they had 0.00, 0.04, 0.25, 0.27 in r²SCAN+rVV10, roughly, and 0.00, 0.20, 0.25, 0.26 on PET-MAD."}, "top": {"outermost_cations_to_the_electrode's_first_plane_A": 2.57, "that_plane's_buckling_A": 0.26, "outermost_non-metals'_heights_beyond_those_cations_A": {"N": [0.12, 0.25, 0.42, 0.47, 0.62, 0.67, 0.71, 0.72, 0.91]}, "contacts_from_the_film_to_the_electrode": [{"pair": "N–W", "per_nm2": 18.1, "shortest_and_mean_A": [2.05, 2.31]}, {"pair": "Al–W", "per_nm2": 18.1, "shortest_and_mean_A": [2.68, 3.05]}, {"pair": "Sc–W", "per_nm2": 15.7, "shortest_and_mean_A": [2.7, 3.31]}], "Bader_charge_of_the_electrode's_nearer_half_e_per_nm2": 3.29, "outermost_non-metals'_mean_Bader_charges_e": {"N": -2.01}, "search": "PET-MAD relaxed 192 structures, and DFT tried 4. In J/m² over the chosen one they had 0.00, 0.02, 0.15, 0.16 in r²SCAN+rVV10, roughly, and 0.00, 0.16, 0.21, 0.25 on PET-MAD."}}, "r²SCAN+rVV10_structure": {"formula": "Sc24N72Al48Mo60W60", "cell_A": [[5.636, 0.0, 0.0], [-2.818, 14.715, 0.0], [0.494, 3.276, 42.658]], "only_these_atoms_are_printed": "those from 0.7 Å inside the outermost cations' planes to 3.7 Å outside", "atoms_x_y_z_A": "Mo 3.67 9.84 -2.75; Mo 2.79 0.01 -2.72; Mo 0.86 2.50 -2.67; Mo 1.85 4.89 -2.66; Mo 3.68 2.42 -2.62; Mo 4.59 4.84 -2.61; Mo -0.92 12.25 -2.60; Mo 1.90 12.22 -2.57; Mo -0.12 7.28 -2.54; Mo 2.72 7.43 -2.53; Mo 0.81 9.81 -2.39; Mo 0.02 0.03 -2.37; Al -1.95 13.07 -0.08; Al 0.96 1.72 -0.04; Al 0.92 11.50 -0.03; Al 3.80 6.52 -0.02; Al 0.99 8.14 -0.02; Sc 3.72 9.86 0.01; Al 3.79 3.33 0.03; Sc 3.65 0.01 0.06; Sc 0.93 4.92 0.08; N 0.12 0.05 0.34; N 0.20 9.81 0.42; N 2.78 8.02 0.54; N -0.17 12.92 0.57; N 2.75 1.83 0.58; N 2.69 11.64 0.60; N -0.06 6.70 0.60; N 2.99 4.94 0.60; N -0.06 3.16 0.65; Al 2.76 8.15 17.35; Al 0.12 3.29 17.39; Al 2.78 11.44 17.41; Al -0.03 6.59 17.42; Al 2.92 1.68 17.42; Al -0.06 13.01 17.44; Sc 0.04 9.79 17.45; Sc 2.93 4.85 17.49; N 3.63 9.78 17.56; Sc 0.05 0.10 17.59; N 0.75 14.65 17.69; N 3.77 6.70 17.86; N 1.16 1.89 17.91; N 0.81 4.95 18.06; N 4.06 3.07 18.12; N 1.01 8.03 18.15; N 1.01 11.58 18.16; N -1.86 12.82 18.35; W 3.38 6.90 19.90; W -0.38 11.89 19.91; W 0.58 14.45 19.92; W 1.33 1.94 19.95; W -0.55 4.48 19.97; W -1.53 9.46 19.97; W 2.30 11.87 20.01; W 1.40 9.32 20.04; W 4.12 2.12 20.09; W 0.45 6.97 20.13; W 2.11 4.53 20.13; W -2.22 14.18 20.16"}}, "run_times": ["r²SCAN+rVV10 relaxation of the film's bulk crystal in VASP (12 atoms): 1,844 s on 32 vCPUs (AMD EPYC).", "r²SCAN+rVV10, PBEsol, LDA, RPBE, TASK band edges of the film's bulk crystal in VASP (12 atoms): 82 s on 32 vCPUs (Intel Xeon).", "HSE06 band edges of the film's bulk crystal in VASP (12 atoms): 927 s on 32 vCPUs (AMD EPYC).", "r²SCAN+rVV10 Berry phases and PBEsol optical permittivity of the film's bulk crystal in VASP (12 atoms): 672 s on 32 vCPUs (AMD EPYC).", "r²SCAN+rVV10 relaxation of an electrode's bulk crystal in VASP, 2 runs (2 atoms): 164 to 181 s each on 16 vCPUs (AMD EPYC).", "search for an interface's structure with the learned potential PET-MAD, 4 runs (132 atoms): 449 to 781 s each on 32 vCPUs (AMD EPYC, Intel Xeon).", "first relaxation of a capacitor with the learned potential PET-MAD, 16 runs (168 to 264 atoms): 18 to 51 s each on 8 vCPUs (AMD EPYC).", "r²SCAN+rVV10 relaxation of a capacitor in VASP, with steps from PET-MAD, 17 runs (168 to 264 atoms): 2,080 to 15,543 s each on 32 vCPUs (AMD EPYC, Intel Xeon).", "search for the contact between two electrodes with the learned potential PET-MAD (120 atoms): 86 s on 32 vCPUs (AMD EPYC).", "r²SCAN+rVV10 single point of a capacitor in VASP, with Bader charges by critic2, 2 runs (264 atoms): 4,945 to 5,273 s each on 32 vCPUs (AMD EPYC).", "PBEsol, LDA, RPBE single points of a capacitor in VASP, 2 runs (264 atoms): 3,478 to 5,585 s each on 32 vCPUs (AMD EPYC).", "PBEsol single point of a capacitor in VASP, 2 runs (264 atoms): 4,115 to 4,295 s each on 32 vCPUs (AMD EPYC).", "r²SCAN+rVV10 single point of a capacitor with spin in VASP, 2 runs (264 atoms): 9,622 to 21,466 s each on 32 vCPUs (AMD EPYC).", "TASK single point of a capacitor in VASP, 2 runs (264 atoms): 3,974 to 5,746 s each on 32 vCPUs (AMD EPYC).", "r²SCAN+rVV10 band edges and Berry phase of a crystal that repeats the film's middle in VASP, 2 runs (12 atoms): 85 to 102 s each on 32 vCPUs (AMD EPYC)."]}